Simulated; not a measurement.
{"formula": "CrSbO2F6", "space_group": "P-1", "property": "Mössbauer parameters", "of": {"nucleus": "121Sb"}, "method": {"name": "r²SCAN+rVV10", "program": "dft", "known_error": "In our tests its isomer shifts missed 16 measured ones by 0.5 mm/s on average, and its quadrupole couplings missed 83 measured ones of various elements, three of them Sb's, by 10% in the median."}, "notes": ["The parameters are for atoms at rest. Velocities are for the γ ray of 37.13 keV. They are calculated without the U, on the structure and in the magnetic order that r²SCAN+U+rVV10 gave. The coupling is eQVzz, for the ground level's tabulated quadrupole moment Q of −543 mb (Stone, IAEA, INDC(NDS)-0833, 2021).", "The hyperfine field rests on the calculated magnetic order, leaves out its orbital and dipolar parts, and isn't given as a value. At Sb in Pd₂MnSb it was 15% too large (Phys. Rev. C 13, OSTI 7362589).", "The isomer shift is against InSb, from the density at the nucleus by a straight line that is fitted to the measured shifts of 16 sites. In our tests that line put InSb itself at +0.47 mm/s, and not at zero. How well it ranks similar crystals hasn't been tested.", "Spin–orbit coupling is left out, which can move the gradients at and beside Sb. In our tests it moved some heavy elements' by next to nothing, and Bi's in Bi₂Se₃ by over half.", "The gradients are those of the magnetic state, whose order, uneven filling of the orbitals or slight distortion can give a site a gradient or an asymmetry that the structure's symmetry forbids.", "Where the asymmetry is near 1, the signs and Vzz's axis say little.", "The remaining notes are on the crystal's structure and ground state.", "In our tests on five chlorides and bromides, the gap in r²SCAN with a U was up to 1.5 eV too narrow. We have tested no fluoride, whose gap may be several eV too narrow.", "r²SCAN+U+rVV10 can choose the wrong magnetic order, or give one to a crystal that really has none."], "caution": "The crystal's structure or ground state is in some doubt; see the notes after the results.", "values": {"sites": {"Sb": {"isomer_shift_mm_per_s": 9.17, "quadrupole_coupling_mm_per_s": -2.76, "Vzz_1e21_V_per_m2": 6.31, "asymmetry": 0.94, "Vzz_axis": "towards a neighbouring O", "contact_hyperfine_field_T": null}}}, "structure": {"cell": {"a": 5.655, "b": 6.655, "c": 7.168, "alpha": 87.35, "beta": 68.89, "gamma": 89.78}, "sites": [["Cr", "2i", 0.1749, 0.2182, 0.2169], ["Sb", "2i", 0.3908, 0.7561, 0.2576], ["O", "2i", 0.1538, 0.9646, 0.2217], ["O", "2i", 0.4576, 0.2745, 0.0381], ["F", "2i", 0.0178, 0.7084, 0.908], ["F", "2i", 0.1441, 0.559, 0.2579], ["F", "2i", 0.2218, 0.7774, 0.5394], ["F", "2i", 0.231, 0.2424, 0.4334], ["F", "2i", 0.3716, 0.0434, 0.755], ["F", "2i", 0.3998, 0.4466, 0.7076]], "relaxed_in": "r²SCAN+U+rVV10 (U = 1 eV on Cr)", "starting_structure": "a calculated one from the Open Quantum Materials Database"}, "ground_state": {"method": "r²SCAN+U+rVV10", "program": "dft", "energy_above_hull_meV_per_atom": 134, "magnetic_order": "antiferromagnetic"}, "notes_on_the_results": {"notes": ["At Sb the calculation gives a contact hyperfine field of size 4.4 T.", "By Löwdin's projections, Sb's valence shell holds 0.92 s and 1.53 p electrons, of which the p orbital along the axis of Vzz holds 0.52 electrons, and the two across it 0.51 each on average. These counts move charge from anions to cations, so they compare only between sites with like neighbours, and to about 0.03 electron. In our tests an imbalance of under 0.2 electron followed the gradient poorly. In a few test crystals an s electron was worth about −19 mm/s of shift, and a p electron +1.", "The remaining notes are on the crystal's structure and ground state.", "The electrons with a U may settle in several states, and this is the lowest that a search found in this cell."]}, "run_times": {"this_property": ["r²SCAN+rVV10 single point, 3 runs (40 atoms, spin-polarised): from 73 s (3×3×3 k-mesh) to 2.8 min (80 k-points) on 16 vCPUs (AMD EPYC), summing to 6.3 min.", "r²SCAN+rVV10 single point with electric field gradients (40 atoms, 80 k-points, spin-polarised): 2.0 min on 16 vCPUs (AMD EPYC).", "Together these used 2.2 vCPU-hours."]}}